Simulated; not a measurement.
{"formula": "Cu10Te4S13", "space_group": "Cm", "property": "doping limits", "method": {"name": "r²SCAN supercells of the charged native defects, at one k-point, corrected for their size, and set against HSE06's band edges", "program": "VASP 6.6.1, with our DFT code for the band edges and the permittivity, and pydefect 0.10.1 for the correction", "known_error": "Where two crystals' limits differed by 0.75 eV or more, the one with the lower value had reached the higher measured carrier density in 26 of 26 p-type pairs, mostly against three oxides, and 36 of 47 n-type ones, and in wide gaps the limits can be too hopeful by 0.7 eV or more."}, "notes": ["A limit is the Fermi level at which the first of these native defects costs nothing, and says nothing of whether a dopant dissolves or is shallow.", "The remaining notes are on the crystal's structure and ground state.", "r²SCAN puts Cu's and Ag's filled d levels too high, so such a compound's gap is typically 0.6 to 1.1 eV too narrow, and can close."], "caution": "Some of these results are doubtful; see the notes after them.", "values": {"host_band_gap_eV": 1.25, "p_type_limit_above_valence_band_eV": -0.21, "n_type_limit_below_conduction_band_eV": 0.44, "growth_for_these_limits": "the only one that competing phases leave"}, "structure": {"cell": {"a": 10.142, "b": 14.619, "c": 8.914, "beta": 124.49}, "sites": [["Cu", "2a", 0, 0, 0], ["Cu", "2a", 0.4311, 0, 0.9897], ["Cu", "4b", 0.0952, 0.3742, 0.7456], ["Cu", "4b", 0.2147, 0.2545, 0.4976], ["Cu", "4b", 0.3305, 0.1098, 0.2265], ["Cu", "4b", 0.3356, 0.3747, 0.2451], ["Te", "2a", 0.2112, 0, 0.5283], ["Te", "2a", 0.6991, 0, 0.4696], ["Te", "4b", 0.4698, 0.2646, 0.9831], ["S", "2a", 0.2286, 0, 0.02], ["S", "2a", 0.7419, 0, 0.7711], ["S", "2a", 0.9631, 0, 0.2229], ["S", "4b", 0.0781, 0.3867, 0.9921], ["S", "4b", 0.1995, 0.2363, 0.7438], ["S", "4b", 0.3419, 0.1263, 0.4807], ["S", "4b", 0.3693, 0.3747, 0.5203], ["S", "4b", 0.453, 0.2401, 0.2453]], "relaxed_in": "r²SCAN", "starting_structure": "a calculated one from the Open Quantum Materials Database"}, "ground_state": {"method": "r²SCAN", "program": "our DFT code", "energy_above_hull_meV_per_atom": 19, "magnetic_order": "none"}, "notes_on_the_results": {"notes": ["The limits are from vacancies of Cu, Te and S; the vacancy of a whole TeS₃ ion; interstitial Cu, Te and S; the antisites S on Cu, Cu on S, Te on Cu and Cu on Te. Of the sites of Cu and S, only three each were calculated. Net charges are in brackets, with any spin. With its electrons paired, each is taken at its usual charges, or, if it has none, at growing charges of both signs, up to one that is too great for it, and beyond 4 only as far as its ions' full charges lead. Unpaired electrons are tried where one of those states has a level for them. A listed state needn't be the defect's stable one anywhere in the gap, and at a high charge may include carriers that the host traps beside it. No molecular ion was calculated as an interstitial. The supercell has 54 atoms, and its images lie 10.1 Å apart. There, at one mean-value k-point, away from Γ, VASP relaxed 93 defect structures with PBEsol, and then, with r²SCAN, each defect's best at each charge that it held. A relaxation stops, often at its first step in the second functional, once it is predicted to gain under 4 meV more in the first or 8 meV in the second, and that gain is counted. One that runs out of steps may have up to 50 meV left. The size correction (after Kumagai and Oba) uses a static permittivity of 12.5 to 13.7 by axis.", "Aligned by the mean electrostatic potential, HSE06's valence-band top lies 0.63 eV below r²SCAN's, and its conduction-band bottom 0.03 eV above r²SCAN's, whose gap is 0.58 eV with the supercell's settings. These values leave out spin–orbit coupling, which narrows the ground state's gap by 0.02 eV. The chemical potentials are bounded by the crystal's competing phases, calculated in our DFT code with r²SCAN at 0 K. Any lower form of its own formula is ignored. These energies put the crystal 19 meV per atom above its competing phases of other formulas, which is within the functional's error, so it is taken as level with them, which narrows the chemical potentials' range or fixes them.", "p-type limit: −0.21 eV, counted from the valence-band top into the gap, and so inside the band. Only with the Fermi level there would interstitial Cu (+) cost nothing. By HSE06's edges that is too near the edge to tell whether p-type doping is hindered. This is with chemical potentials, counted from the elements at 0 K, of −0.59 eV for Cu, 0.00 eV for Te and 0.00 eV for S, in equilibrium with elemental S, elemental Te and solid CuS from our own calculations. The limit depends on how stable solid CuS really is, for which only a predicted structure was used.", "In that growth, with the Fermi level at the valence-band top, the formation energies, in the order in which the donors would pin it, are 0.21 eV for interstitial Cu (+), 0.44 eV for interstitial Te (2+), 1.04 eV for interstitial Te (3+, spin 1/2), 0.92 eV for Te on Cu (2+, spin 1/2), 0.81 eV for Te on Cu (+), 3.29 eV for interstitial Te (4+), 2.18 eV for the TeS₃ vacancy (2+), 1.31 eV for Cu on S (+), 1.50 eV for interstitial Te (+, spin 1/2) and 1.87 eV for S on Cu (+). Where a defect costs more at a greater charge, by these energies it never takes that charge with the Fermi level in the gap. Interstitial Cu (+) has 3 S at 2.25 to 2.47 Å.", "n-type limit: 0.44 eV, counted from the conduction-band bottom into the gap. With the Fermi level there, the Cu vacancy (−) costs nothing. This is in the same growth. The limit depends on how stable solid CuS really is, for which only a predicted structure was used.", "In that growth, with the Fermi level at the conduction-band bottom, the formation energies, in the order in which the acceptors would pin it, are −0.44 eV for the Cu vacancy (−), 0.49 eV for Cu on Te (2−, spin 1/2), 0.81 eV for Cu on Te (3−), 1.47 eV for the Te vacancy (4−), 1.57 eV for Cu on S (3−), 0.53 eV for Cu on Te (−, spin 1), 1.11 eV for the S vacancy (2−), 1.31 eV for interstitial S (2−), 2.01 eV for the Te vacancy (3−, spin 1/2), 1.41 eV for Cu on S (−) and 1.43 eV for interstitial S (−, spin 1/2). Where a defect costs more at a greater charge, by these energies it never takes that charge with the Fermi level in the gap. Around the Cu vacancy (−), its 3 nearest S (at first 2.22 Å away) move by under 0.05 Å on average.", "The S vacancy (2+), the S vacancy (+), interstitial Cu (2+), interstitial Te (6+), interstitial Te (5+), S on Cu (3+), S on Cu (2+), Cu on S (3+), Cu on S (2+), Te on Cu (5+), Te on Cu (3+) and Te on Cu (4+) are left out, since each doesn't hold that charge here, and takes electrons from the valence band or from distant atoms. The S vacancy (−) is left out, since it doesn't hold that charge here, and gives electrons to the conduction band or to distant atoms. Whether a defect holds a charge was tested only in PBEsol or r²SCAN, so a state that is left out might be held with the Fermi level between r²SCAN's band edge and HSE06's. The p-type limit lies beyond r²SCAN's own band edge, so such a state could pin the Fermi level sooner. A hole or an electron in a wide orbital that is made of a band's own states is taken to move with that band's edge from r²SCAN to HSE06. The formation energies above include that change, which is 2.52 eV for interstitial Te (4+), 0.63 eV for interstitial Te (3+, spin 1/2), 0.63 eV for interstitial Te (+, spin 1/2), 1.26 eV for S on Cu (+), 0.63 eV for Te on Cu (2+, spin 1/2), 0.07 eV for the S vacancy (2−), 0.63 eV for the Te vacancy (3−, spin 1/2) and 0.07 eV for Cu on Te (3−)."]}, "run_times": {"this_property": ["Our DFT code, HSE06 single point with band energies (27 atoms, 3×3×3 k-mesh, bands at 5 k-points): 6.3 min on 32 vCPUs (AMD EPYC).", "Our DFT code, r²SCAN single point with band energies (27 atoms, 32 k-points, bands at 4 k-points): 13 s on 16 vCPUs (AMD EPYC).", "Our DFT code, r²SCAN DFPT Γ-point phonons, permittivity and Born charges with their ground state (27 atoms, 45 k-points, 135-point k-mesh for the density and further k-points of its own for the field's response): 14 min on 16 vCPUs (AMD EPYC).", "pydefect, finite-size charge corrections, 117 runs: 2 to 3 s each on 4 vCPUs, summing to 4.1 min.", "Its runs, timed or not, include those on the perfect crystal, and any on an element, but not those behind its hull of competing phases."]}}